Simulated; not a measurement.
{"formula": "GeSi3", "space_group": "P-4m2", "property": "a dopant's or impurity's charge states, levels and formation energy", "of": {"defect": "Sr on Ge's site"}, "series": ["Guests on Ge's site in GeSi3 (P-4m2)", "Sr on Ge's site in different crystals"], "results": {"r²SCAN": {"method": {"name": "r²SCAN supercell at one k-point, searched from several starting structures in PBEsol, corrected for its size, and set against HSE06's band edges, with the energies of the states that are stable or nearly so from a larger supercell of 96 atoms at four k-points", "program": "VASP 6.6.1 for the supercells and the alignment of the band edges, and our DFT code for the host's permittivities, gap in HSE06 and competing phases, with our own scripts for the search, the relaxations and the size correction", "known_error": "As it's run here, against 16 measured levels of s and p elements on a site (12 in Si or Ge), this method was 0.09 eV off on average, or 7% of the gap (34% at worst), where guessing mid-gap is 31% off. That passed our mark. It gave no value for 2 more. For impurities of all sorts it missed our pass mark in Ge, since it lacked over a fifth of the levels and it often mistook the change from one guest to another: 29 levels were 24% of the gap off on average, and mostly too high. The tests of the method as it's run here weren't blind: the calculation, and our rules for which values count, were refined after results on those cases had been seen, though nothing was fitted to them. Formation energies were checked only for 8 interstitial 3d metals in Si, and were 0.43 eV (16%) from measured ones on average, and mostly too low.", "formation_energies": "They are VASP's, all lowered by 0.01 eV, which is our DFT code's difference from it on single points at a charge of 0, each with its own elements. That is because VASP's PAW files here are lighter."}, "values": {"host_band_gap_in_HSE06_eV": 0.92, "stable_charges": [0, -1, -2], "further_charges_may_be_stable": true, "transition_levels": [{"charges": "0/-1", "above_valence_band_eV": 0.58, "below_conduction_band_eV": 0.34}, {"charges": "-1/-2", "above_valence_band_eV": 0.9, "below_conduction_band_eV": 0.03}], "formation_energy_with_fermi_level_at_valence_band_top_eV": {"0": 4.88, "-1": 5.46, "-2": 6.35}, "formation_energy_with_fermi_level_in_mid_gap_eV": 4.88, "growth_for_these_energies": {"favours_the_defect": "most", "chemical_potentials_from_elements_at_0_K_eV": {"Sr": -1.68, "Ge": 0.0}, "in_equilibrium_with": ["the phases into which the crystal would decompose, in its place", "elemental Ge", "solid SrGe₂ from the Materials Project"]}, "unpaired_electrons": {"0": 0, "-1": 1, "-2": 0}}, "bader_charges": {"method": "Bader's partition of r²SCAN's density in our DFT code, on VASP's structures and spins, in units of e. They are usually much smaller than formal charges.", "doubt": "For this defect, or for many in silicon, our DFT code warned of the partition, or left some electrons in basins without a nucleus. So all these charges may be far off.", "by_the_cell's_charge": {"0": {"guest": 1.35, "atom_that_it_replaces": -0.37, "nearest_neighbours": [{"element": "Ge", "count": 2, "mean_charge": -0.52, "in_the_perfect_crystal": -0.37}, {"element": "Si", "count": 8, "mean_charge": -0.09, "in_the_perfect_crystal": 0.13}]}, "−1": {"guest": 1.36, "atom_that_it_replaces": -0.37, "nearest_neighbours": [{"element": "Ge", "count": 2, "mean_charge": -0.57, "in_the_perfect_crystal": -0.37}, {"element": "Si", "count": 8, "mean_charge": -0.08, "in_the_perfect_crystal": 0.13}]}, "−2": {"guest": 1.36, "atom_that_it_replaces": -0.37, "nearest_neighbours": [{"element": "Ge", "count": 2, "mean_charge": -0.61, "in_the_perfect_crystal": -0.37}, {"element": "Si", "count": 8, "mean_charge": -0.08, "in_the_perfect_crystal": 0.13}]}}}, "second_code": {"method": "Our DFT code repeated the stable states in r²SCAN as single points on VASP's structures and spins, with its own PAW files and its own energies of the elements. It then searched each for a lower electronic state, with the spin free and the atoms held. The structures, the band edges, any change in a larger supercell and any hydrogen-like estimate are taken from the first calculation, so those aren't checked.", "levels_above_valence_band": {"(0/−1)": {"VASP_eV": 0.58, "dft_eV": 0.57, "difference_as_percent_of_the_gap": -0.5}, "(−1/−2)": {"VASP_eV": 0.9, "dft_eV": 0.88, "difference_as_percent_of_the_gap": -1.3}}, "formation_energy_from_the_elements_in_mid_gap": {"VASP_eV": 3.21, "dft_eV": 3.2, "difference_as_percent": -0.3}, "search_by_charge": {"0": "It found no state more than 0.05 eV lower.", "−1": "It found no state more than 0.05 eV lower.", "−2": "It found no state more than 0.05 eV lower."}}, "g0w0": {"method": "Our DFT code ran G₀W₀ from r²SCAN, without spin–orbit coupling, on the host's own cell, with a k-mesh of 4×4×3, and on the defect's closed shells, with the supercell's 48 sites and one k-point. A closed shell's quasiparticle gives the level with the atoms held, and our own code corrects that for the cell's size, taking its charge as a point. VASP's energy of the relaxation that follows is added where an electron leaves, and subtracted where one arrives. A level that takes several electrons at once is the mean of its steps. These levels weren't converged in the cell's size or checked against measurements, and a d or f level can depend strongly on the functional from which G₀W₀ starts.", "host's_gap_eV": 1.05, "levels": {"(0/−1)": {"r²SCAN's_level_as_percent_of_HSE06's_gap": 63, "G₀W₀'s_level_above_its_valence_band_eV": 0.64, "as_percent_of_its_gap": 61, "steps": [{"from_charge": 0, "to_charge": -1, "G₀W₀'s_level_with_the_atoms_held_eV": 0.83, "r²SCAN's_relaxation_energy_eV": 0.05, "change_in_a_larger_supercell_eV": -0.14}]}, "(−1/−2)": {"r²SCAN's_level_as_percent_of_HSE06's_gap": 97, "G₀W₀'s_level_above_its_valence_band_eV": 0.99, "as_percent_of_its_gap": 94, "steps": [{"from_charge": -2, "to_charge": -1, "G₀W₀'s_level_with_the_atoms_held_eV": 0.88, "r²SCAN's_relaxation_energy_eV": 0.23, "change_in_a_larger_supercell_eV": -0.13}]}}}}, "HSE06": {"method": {"name": "HSE06 supercell at one k-point, with the atoms relaxed from where r²SCAN left them after a search in PBEsol, and also from where the other hybrid did, and corrected for its size, with r²SCAN's changes of energy in a larger supercell of 96 atoms at four k-points", "program": "Our DFT code, after the semilocal runs in VASP 6.6.1, with our own scripts for the search, the relaxations and the size correction", "known_error": "As it's run here, against 18 measured levels of s and p elements on a site (13 in Si or Ge), this method was 0.08 eV off on average, or 9% of the gap (36% at worst), and mostly too high, where guessing mid-gap is 32% off. That passed our mark. For impurities of all sorts it missed our pass mark in Ge, since it lacked over a fifth of the levels and it often mistook the change from one guest to another: 30 levels were 24% of the gap off on average, and mostly too high. The tests of the method as it's run here weren't blind: the calculation, and our rules for which values count, were refined after results on those cases had been seen, though nothing was fitted to them."}, "values": {"host_band_gap_eV": 0.91, "stable_charges": [1, 0, -1, -2], "transition_levels": [{"charges": "+1/0", "above_valence_band_eV": 0.23, "below_conduction_band_eV": 0.68}, {"charges": "0/-1", "above_valence_band_eV": 0.5, "below_conduction_band_eV": 0.42}, {"charges": "-1/-2", "above_valence_band_eV": 0.81, "below_conduction_band_eV": 0.1}]}}, "DD-RSH-CAM": {"method": {"name": "DD-RSH-CAM supercell at one k-point, with the atoms relaxed from where r²SCAN left them after a search in PBEsol, and corrected for its size, with r²SCAN's changes of energy in a larger supercell of 96 atoms at four k-points", "program": "Our DFT code, after the semilocal runs in VASP 6.6.1, with our own scripts for the search, the relaxations and the size correction", "known_error": "As it's run here, against 16 measured levels of s and p elements on a site (13 in Si or Ge), this method was 0.10 eV off on average, or 10% of the gap (42% at worst), and mostly too high, where guessing mid-gap is 31% off. That passed our mark. It gave no value for 2 more. For impurities of all sorts it missed our pass mark in Ge, since it lacked over a fifth of the levels and it often mistook the change from one guest to another: 30 levels were 23% of the gap off on average, and mostly too high. The tests of the method as it's run here weren't blind: the calculation, and our rules for which values count, were refined after results on those cases had been seen, though nothing was fitted to them."}, "values": {"host_band_gap_eV": 0.86, "stable_charges": [1, 0, -1, -2], "transition_levels": [{"charges": "+1/0", "above_valence_band_eV": 0.2, "below_conduction_band_eV": 0.66}, {"charges": "0/-1", "above_valence_band_eV": 0.5, "below_conduction_band_eV": 0.36}, {"charges": "-1/-2", "above_valence_band_eV": 0.76, "below_conduction_band_eV": 0.11}], "capture_of_a_carrier": {"check_of_the_relaxation_energy": {"method": "r²SCAN in VASP, on its own structures, corrected for each cell's size", "in_the_first_supercell_at_one_k_point_eV": 0.1, "in_96_atoms_with_four_k_points_eV": 0.07}, "charge_before": -1, "captures": "hole", "zero_phonon_line_eV": 0.5, "relaxation_energy_eV": 0.06, "mean_phonon_energy_meV": null, "huang_rhys_factor": null, "classical_barrier_to_nonradiative_capture_eV": null, "emission_peak_if_radiative_eV": 0.44, "emission_width_at_300_K_eV": 0.13}}}}, "formation_energy_from_the_elements_in_mid_gap": {"about": "The guest comes from its element at 0 K, and any atom that it replaces returns to its own, so no compound limits their chemical potentials. The Fermi level is in the middle of HSE06's gap, and each method has its own lowest charge there. The elements have r²SCAN's structures and magnetic orders in each method, but for weak moments and moves worth under 0.05 eV, and any change that r²SCAN found in a larger supercell is added in each. Unless it's noted otherwise, the r²SCAN and rev-vdW-DF2 values are VASP's, shifted by our DFT code's difference from it on single points in r²SCAN. The HSE06 value comes from the same code and supercells as its levels, with no dispersion forces. The rev-vdW-DF2 value comes from single points in VASP on r²SCAN's structures and spins, at each charge within 0.5 eV of the lowest in r²SCAN. HSE06's and rev-vdW-DF2's formation energies haven't been checked against measurements.", "r²SCAN": {"program": "VASP, shifted towards our DFT code", "charge": 0, "energy_eV": 3.2}, "HSE06": {"program": "our DFT code", "charge": 0, "energy_eV": 3.43, "by_charge_with_fermi_level_at_valence_band_top_eV": {"+1": 3.2, "0": 3.43, "−1": 3.93, "−2": 4.75}}, "rev-vdW-DF2": {"program": "VASP, shifted towards our DFT code", "charge": 0, "energy_eV": 2.75}, "agreement": {"on_the_sign": "they agree", "spread_eV": 0.68, "spread_as_percent_of_the_mean_size": 22}}, "explaining_quantities": {"about": "These are for the first supercell, and the charges that came out stable, except those whose energy is only an estimate. Each functional relaxes from the last one's structure, and stops once it's predicted to gain under 8 meV more (16 in r²SCAN, after its first step), so distances may be a few hundredths of an Å off its own minimum, or still the last one's. One k-point can split bonds that should be equal, by as much as 6% for a soft centre in a narrow gap, and so a splitting of that size doesn't show a real distortion. A guest's move off its site may be false too. Orbitals are Kohn–Sham ones at the supercell's one k-point, which misses the band edges, and count from that functional's own valence-band top with no correction for the cell's charge, so they aren't transition levels. The nearest atoms needn't all be bonded.", "host_band_edges_on_r²SCAN's_structure_with_the_mean_potentials_aligned": {"r²SCAN": {"valence_band_top_eV": 0.0, "conduction_band_bottom_eV": 0.57}, "HSE06": {"valence_band_top_eV": -0.23, "conduction_band_bottom_eV": 0.69}}, "host_static_permittivity_in_r²SCAN_principal_values": [12.4, 12.4, 12.4], "r²SCAN": {"moments_and_shares": "within VASP's atomic spheres", "nearest_atoms_of_the_replaced_atom_Å": {"Si": [2.39, 2.39, 2.4, 2.4]}, "by_charge": {"0": {"nearest_atoms_Å": {"Si": [2.97, 2.99, 3.03, 3.07, 3.26, 3.38, 3.57, 3.6], "Ge": [3.22, 3.34]}, "guest_off_its_site_Å": 1.11, "largest_move_of_a_host_atom_Å": 1.19, "the_cell's_moment_μB": 0, "highest_filled_orbital": {"eV": 0.05, "percent_on_the_guest": 9}, "lowest_empty_orbital": {"eV": 0.48, "percent_on_the_guest": 5}}, "-1": {"nearest_atoms_Å": {"Si": [3.04, 3.04, 3.06, 3.08, 3.31, 3.34, 3.61, 3.63], "Ge": [3.25, 3.29]}, "guest_off_its_site_Å": 1.1, "largest_move_of_a_host_atom_Å": 1.21, "the_cell's_moment_μB": 1, "moment_on_the_guest_μB": 0.02, "highest_filled_orbital": {"eV": 0.26, "percent_on_the_guest": 5}, "lowest_empty_orbital": {"eV": 0.64, "percent_on_the_guest": 4}}, "-2": {"nearest_atoms_Å": {"Si": [3.04, 3.05, 3.16, 3.18, 3.27, 3.32, 3.59, 3.65], "Ge": [3.23, 3.27]}, "guest_off_its_site_Å": 1.12, "largest_move_of_a_host_atom_Å": 1.3, "the_cell's_moment_μB": 0, "highest_filled_orbital": {"eV": 0.2, "percent_on_the_guest": 6}, "lowest_empty_orbital": {"eV": 1.23, "percent_on_the_guest": 4}}}}, "HSE06": {"moments_and_shares": "Hirshfeld's and Voronoi's, in our DFT code", "nearest_atoms_of_the_replaced_atom_Å": {"Si": [2.39, 2.39, 2.4, 2.4]}, "by_charge": {"+1": {"nearest_atoms_Å": {"Si": [2.93, 2.93, 3.12, 3.12, 3.29, 3.33, 3.33, 3.38, 3.54, 3.58]}, "guest_off_its_site_Å": 1.11, "largest_move_of_a_host_atom_Å": 1.08, "the_cell's_moment_μB": 1, "moment_on_the_guest_μB": 0.1, "highest_filled_orbital": {"eV": -0.08, "percent_on_the_guest": 6}, "lowest_empty_orbital": {"eV": 0.72, "percent_on_the_guest": 6}}, "0": {"nearest_atoms_Å": {"Si": [2.96, 2.98, 3.0, 3.04, 3.28, 3.39, 3.6, 3.62], "Ge": [3.23, 3.34]}, "guest_off_its_site_Å": 1.09, "largest_move_of_a_host_atom_Å": 1.17, "the_cell's_moment_μB": 0, "highest_filled_orbital": {"eV": 0.04, "percent_on_the_guest": 6}, "lowest_empty_orbital": {"eV": 0.76, "percent_on_the_guest": 4}}, "-1": {"nearest_atoms_Å": {"Si": [2.99, 3.0, 3.05, 3.07, 3.33, 3.36, 3.64, 3.65], "Ge": [3.26, 3.3]}, "guest_off_its_site_Å": 1.07, "largest_move_of_a_host_atom_Å": 1.19, "the_cell's_moment_μB": 1, "moment_on_the_guest_μB": 0.04, "highest_filled_orbital": {"eV": 0.3, "percent_on_the_guest": 3}, "lowest_empty_orbital": {"eV": 0.93, "percent_on_the_guest": 3}}, "-2": {"nearest_atoms_Å": {"Si": [3.01, 3.02, 3.15, 3.17, 3.28, 3.32, 3.61, 3.66], "Ge": [3.24, 3.27]}, "guest_off_its_site_Å": 1.09, "largest_move_of_a_host_atom_Å": 1.28, "the_cell's_moment_μB": 0, "highest_filled_orbital": {"eV": 0.23, "percent_on_the_guest": 3}, "lowest_empty_orbital": {"eV": 1.59, "percent_on_the_guest": 2}}}}, "DD-RSH-CAM": {"moments_and_shares": "Hirshfeld's and Voronoi's, in our DFT code", "nearest_atoms_of_the_replaced_atom_Å": {"Si": [2.39, 2.39, 2.4, 2.4]}, "by_charge": {"+1": {"nearest_atoms_Å": {"Si": [2.91, 2.92, 3.12, 3.13, 3.27, 3.31, 3.31, 3.35, 3.51, 3.56]}, "guest_off_its_site_Å": 1.13, "largest_move_of_a_host_atom_Å": 1.07, "the_cell's_moment_μB": 1, "moment_on_the_guest_μB": 0.1, "highest_filled_orbital": {"eV": -0.07, "percent_on_the_guest": 6}, "lowest_empty_orbital": {"eV": 0.69, "percent_on_the_guest": 6}}, "0": {"nearest_atoms_Å": {"Si": [2.96, 2.98, 3.0, 3.04, 3.27, 3.38, 3.58, 3.6], "Ge": [3.22, 3.33]}, "guest_off_its_site_Å": 1.11, "largest_move_of_a_host_atom_Å": 1.18, "the_cell's_moment_μB": 0, "highest_filled_orbital": {"eV": 0.01, "percent_on_the_guest": 6}, "lowest_empty_orbital": {"eV": 0.78, "percent_on_the_guest": 4}}, "-1": {"nearest_atoms_Å": {"Si": [3.01, 3.02, 3.04, 3.07, 3.32, 3.34, 3.61, 3.62], "Ge": [3.25, 3.29]}, "guest_off_its_site_Å": 1.1, "largest_move_of_a_host_atom_Å": 1.19, "the_cell's_moment_μB": 1, "moment_on_the_guest_μB": 0.04, "highest_filled_orbital": {"eV": 0.29, "percent_on_the_guest": 3}, "lowest_empty_orbital": {"eV": 0.91, "percent_on_the_guest": 3}}, "-2": {"nearest_atoms_Å": {"Si": [3.01, 3.02, 3.15, 3.17, 3.26, 3.31, 3.59, 3.64], "Ge": [3.22, 3.26]}, "guest_off_its_site_Å": 1.12, "largest_move_of_a_host_atom_Å": 1.29, "the_cell's_moment_μB": 0, "highest_filled_orbital": {"eV": 0.18, "percent_on_the_guest": 4}, "lowest_empty_orbital": {"eV": 1.51, "percent_on_the_guest": 2}}}}}, "structure": {"host": {"relaxed_in": "r²SCAN", "relaxed_by": "our DFT code", "cell": {"a": 3.886, "c": 5.493}, "sites": [["Ge", "1a", 0, 0, 0], ["Si", "1c", 0.5, 0.5, 0.5], ["Si", "2g", 0, 0.5, 0.2549]], "starting_structure": "an ordered model of a disordered alloy, made by putting other elements into a structure from the Materials Project or the Crystallography Open Database and relaxing it with the learned potential PET-OMat"}, "defect_in_r²SCAN": {"supercell_vectors_Å": [[-3.886, -7.771, -5.493], [3.886, -7.771, 5.493], [-7.771, 3.886, 5.493]], "the_16_nearest_atoms_from_the_guest_by_charge_Å": {"0": [["Si", -0.88, -1.91, 2.09], ["Si", 2.05, 0.78, -2.03], ["Si", -2.63, 0.71, -1.32], ["Si", -0.83, 2.54, 1.52], ["Ge", 3.13, 0.75, 0.14], ["Si", 1.16, -1.27, -2.77], ["Ge", -0.86, -3.22, 0.11], ["Si", 1.17, -1.21, 2.93], ["Si", 1.11, -3.14, -1.3], ["Si", 3.04, -1.23, 1.5], ["Si", 1.07, 2.78, -2.7], ["Si", -2.81, -1.2, -2.66], ["Si", 1.08, 2.73, 2.87], ["Si", -0.86, -1.25, -4.0], ["Si", -2.91, -1.21, 2.93], ["Si", 3.01, 2.71, 1.52]], "-1": [["Si", -2.59, 0.75, -1.4], ["Si", -0.78, 2.56, 1.45], ["Si", -0.82, -2.05, 2.11], ["Si", 2.13, 0.79, -2.08], ["Ge", 3.15, 0.78, 0.11], ["Ge", -0.8, -3.19, 0.0], ["Si", 1.19, -1.25, -2.82], ["Si", 1.21, -1.18, 2.88], ["Si", 1.17, -3.12, -1.38], ["Si", 3.09, -1.2, 1.46], ["Si", -2.78, -1.16, -2.74], ["Si", 1.13, 2.78, -2.75], ["Si", 1.13, 2.78, 2.8], ["Si", -2.83, -1.15, 2.83], ["Si", -0.83, -1.22, -4.06], ["Si", -2.75, -3.07, -1.37]], "-2": [["Si", 0.76, 2.57, 1.45], ["Si", 2.61, 0.84, -1.34], ["Si", 0.75, -2.18, 2.16], ["Si", -2.22, 0.81, -2.13], ["Ge", 0.77, -3.14, -0.06], ["Si", -1.21, -1.22, -2.78], ["Ge", -3.16, 0.81, 0.11], ["Si", -1.23, -1.1, 2.88], ["Si", -1.21, -3.09, -1.38], ["Si", -3.13, -1.15, 1.48], ["Si", 2.75, -1.07, -2.72], ["Si", 2.75, -1.13, 2.82], ["Si", -1.16, 2.81, -2.77], ["Si", -1.13, 2.82, 2.83], ["Si", 0.78, -1.16, -4.04], ["Si", 2.74, -3.03, -1.41]]}}}, "notes": {"on all the methods": ["Charges from +2 to −2 were calculated, in a supercell of 48 atoms whose images lie 10.3 Å apart. There, at one mean-value k-point, away from Γ, VASP relaxed 88 defect structures with PBEsol, and then, with r²SCAN, the best at each charge that the defect held. A relaxation stops, often at its first step in the second functional, once it is predicted to gain under 4 meV more in the first or 8 meV in the second (16 after its first step), and that gain is counted. One that runs out of steps may have up to 50 meV left. The size correction (after Kumagai and Oba) uses a static permittivity of 12.4. Of the structures in PBEsol, 60 began from random distortions, at charges of +2, +1, 0, −1 and −2. Where PBEsol left other forms near the best there, the lowest few were relaxed in r²SCAN too. Last, six in PBEsol began from the best structure of a nearby charge. That stage found no clearly lower state that is counted. Since the first supercell's size can decide between close structures, five more of them, at charges of −1 and −2, were relaxed in r²SCAN in a larger one too. For the charge −2 such a structure lies 0.12 eV (13% of HSE06's gap) below the earlier choice there, and 0.03 eV above it in the first supercell. It takes that one's place in both cells. A structure that was replaced didn't go on to the hybrids, in which it could be the lower.", "That near the conduction-band bottom, and at so high a charge, (−1/−2) may not lie in the gap at all, given the error of the correction for the cell's size.", "Only the nearest neighbours are listed, so longer bonds may be left out.", "Every value leaves out spin–orbit coupling, which in r²SCAN narrows the host's gap by 0.04 eV (7%).", "The host was relaxed with its symmetry kept. On a coarser k-mesh that both codes took, VASP's gap with the supercell's PAW files differs from our DFT code's in HSE06 by +0.010 eV (+1.1%), and in DD-RSH-CAM by +0.031 eV (+3.5%).", "DD-RSH-CAM's share of exact exchange comes from the electronic permittivity in r²SCAN, and wasn't made self-consistent. Fitted to the screening in the random-phase approximation on r²SCAN's bands, its inverse range is 1.23 Å⁻¹.", "The search can still miss a lower structure. In 91 settled defects of a random sample, twelve further random starting structures at each charge that they held lowered the least energy at some Fermi level by over 0.1 eV in 11, in r²SCAN's first supercell. The median of those falls was 0.4 eV (17% of the gap), and the largest 1.9 eV. Counting unstable charges too, 27 of 424 states fell by over 0.1 eV. This record's values include no such further random structures.", "To scale any error here, 0.1 eV is 11% of this crystal's gap in HSE06. The tests and other runs of ours that the methods' notes cite mostly used earlier builds of the programs."], "on r²SCAN": ["Aligned by the mean electrostatic potential, HSE06's valence-band top lies 0.23 eV below r²SCAN's, and its conduction-band bottom 0.12 eV above r²SCAN's, whose gap is 0.57 eV with the supercell's settings. Unless it is said below, a deep level stays put while those edges move, so its depth changes by that edge's shift.", "With r²SCAN, VASP also relaxed the states that are stable or nearly so in a larger supercell, of 96 atoms whose images lie 13.5 Å apart, and corrected them likewise. That changed their energies by +0.44 eV at +2, +0.39 eV at 0, +0.25 eV at −1 and +0.12 eV at −2. In that cell they and the perfect crystal were last relaxed with four k-points in place of one, which by itself changed their energies by up to 0.26 eV, except that a state with a trapped or a widely spread carrier kept one, and takes that change from a state without it. The results include those changes, while the structures and the relaxation that follows a capture are the first cell's. Any other charge takes the change of the nearest one that was repeated, or of that one's earlier structure where the larger cell chose another. Counting from the valence-band top, and with the structures that the larger cell chose, the first cell alone gave (0/−1) at 0.72 eV. A still larger cell might move (0/−1), (−1/−2) and the formation energy by up to as much again, either way.", "No positive state was found to be stable in the gap (though the crossing (+2/0) lies only 0.18 eV inside the valence band).", "At a charge of −2, it has 8 Si at 3.04 to 3.65 Å and 2 Ge at 3.23 to 3.27 Å, where Ge had 4 Si at 2.39 Å, and lies 1.1 Å off the site, and 2 Si atoms have moved 1.3 Å away from the defect's site. At a charge of −1, with one unpaired electron and 45% of the atoms' spin on two Si, it has 8 Si at 3.04 to 3.63 Å and 2 Ge at 3.25 to 3.29 Å, where Ge had 4 Si at 2.39 Å, and lies 1.1 Å off the site, and 2 Si atoms have moved 1.1 to 1.2 Å away from the defect's site. At a charge of 0, it has 8 Si at 2.97 to 3.60 Å and 2 Ge at 3.22 to 3.34 Å, where Ge had 4 Si at 2.39 Å, and lies 1.1 Å off the site, and 2 Si atoms have moved 0.9 to 1.2 Å away from the defect's site.", "At a charge of +2 it or the atoms near it can rearrange, but the best such structure that was found misses being stable by 0.35 eV where it comes nearest: it has 10 Si at 2.93 to 3.47 Å, where Ge had 4 Si at 2.39 Å, and lies 1.2 Å off the site, and 2 Si atoms have moved 1.0 to 1.2 Å away from the defect's site.", "These energies put the crystal 8 meV per atom above its competing phases of other formulas, which is within the functional's error, so it is taken as level with them, which narrows the chemical potentials' range or fixes them.", "At a charge of −1 the defect can capture a hole from the valence-band top, which frees 0.58 eV. The atoms then move, by 1.7 amu^½ Å in mass-weighted distance, and give 0.10 eV to phonons, so the emission peaks at 0.48 eV. By the forces that set off that motion, the phonons' mean energy is 27 meV, and so the Huang–Rhys factor is 3.6. That makes the band 0.12 eV wide at half its height in the cold, and 0.17 eV at 300 K. The two states' parabolas cross 0.59 eV up, which is the classical barrier to capture without light. Any error in HSE06's gap passes into these energies. Stiff modes rule the phonons' mean energy, so the Huang–Rhys factor is a lower bound. In our tests of an earlier version of this method in GaN, emission peaks were 0.15 to 0.9 eV too low, or 4 to 26% of its gap.", "These further numbers aren't settled. A state at a charge of +1 isn't counted, since a carrier is too loosely held for this method to be trusted on its energy. If it is counted, then by r²SCAN's own states, at +2, +1, 0, −1 and −2, (+1/0) lies 0.02 eV above the valence-band top. A carrier in a wide orbital is counted from its band edge there, and moves with it from r²SCAN to HSE06. The energy of so spread a hole depends on the cell. At its one k-point, the perfect crystal's highest filled level lies 0.22 eV below the valence-band top.", "These numbers aren't settled, and are only for information. With the Fermi level at the valence-band top, the formation energy came out at 5.23 eV at a charge of +2.", "The supercell's shape and volume were held, and the strain around this Sr reaches its images, so the formation energies may be too high or too low.", "The level (−1/−2) lies inside r²SCAN's own conduction band, and would leave the gap if it moved with that edge to HSE06's.", "The chemical potentials rest on energies at 0 K in r²SCAN, by our DFT code, of the elements, the host and any competing phases, each relaxed within its symmetry and searched for lower magnetic states in small cells. Those phases were picked from lists of known and predicted crystals by earlier calculations and learned potentials' estimates, so one may have been missed. Unmeasured cells that seem to be only the host with a little of the guest weren't counted."], "on HSE06": ["Our DFT code then relaxed the perfect cell and nine of the defect's structures in HSE06, on the same lattice. The perfect cell's atoms hardly moved. The valence-band top and the gap of 0.91 eV are HSE06's by our DFT code for the crystal's own cell, whose atoms were relaxed likewise, but on a k-mesh and with its symmetry kept. That narrowed the gap by 0.01 eV.", "At each structure's end our DFT code searched for a lower electronic state, with the net spin free. The atoms were held in that search, so it can miss a state that is lower only once they have moved. For the states that count it found none more than 0.03 eV lower.", "At a charge of +1 the defect was also relaxed from the structure and spin that it has in DD-RSH-CAM, which gave the state that counts, whose gain on relaxing is from there.", "With r²SCAN, VASP also relaxed the states that are stable or nearly so in a larger supercell, of 96 atoms whose images lie 13.5 Å apart, and corrected them likewise. That changed their energies by +0.44 eV at +2, +0.39 eV at 0, +0.25 eV at −1 and +0.12 eV at −2. In that cell they and the perfect crystal were last relaxed with four k-points in place of one, which by itself changed their energies by up to 0.26 eV, except that a state with a trapped or a widely spread carrier kept one, and takes that change from a state without it. HSE06 wasn't run in that cell, and its energies at those charges are given the same changes. A still larger cell might move a level by up to as much again, either way. Any other charge takes the change of the nearest one that was repeated, or of that one's earlier structure where the larger cell chose another.", "As the Fermi level rises through the gap, the defect's charge goes from +1 to 0, then −1, then −2. (+1/0) lies 0.23 eV above the valence-band top and 0.68 eV below the conduction-band bottom. (0/−1) lies 0.50 eV above the valence-band top and 0.42 eV below the conduction-band bottom. (−1/−2) lies 0.81 eV above the valence-band top and 0.10 eV below the conduction-band bottom.", "Counting from the valence-band top, the study from r²SCAN's energies, in HSE06's gap of 0.92 eV on r²SCAN's structure, has (0/−1) at 0.58 eV; (−1/−2) at 0.90 eV.", "At a charge of −2, it has 8 Si at 3.01 to 3.66 Å and 2 Ge at 3.24 to 3.27 Å, where Ge had 4 Si at 2.39 Å, and lies 1.1 Å off the site, and 2 Si atoms have moved 1.2 to 1.3 Å away from the defect's site. At a charge of −1, with one unpaired electron and 35% of the atoms' spin on two Si, it has 7 Si at 2.99 to 3.64 Å and 2 Ge at 3.26 to 3.30 Å, where Ge had 4 Si at 2.39 Å, and lies 1.1 Å off the site, and 2 Si atoms have moved 1.1 to 1.2 Å away from the defect's site. At a charge of 0, it has 7 Si at 2.96 to 3.60 Å and 2 Ge at 3.23 to 3.34 Å, where Ge had 4 Si at 2.39 Å, and lies 1.1 Å off the site, and 2 Si atoms have moved 0.9 to 1.2 Å away from the defect's site. At a charge of +1, with one unpaired electron and 64% of the atoms' spin on four Si and one Sr, it has 9 Si at 2.93 to 3.54 Å, where Ge had 4 Si at 2.39 Å, and lies 1.1 Å off the site, and 2 Si atoms have moved 1.0 to 1.1 Å away from the defect's site.", "The defect's own relaxation in HSE06 gained 0.01 eV at +2, 0.01 eV at +1, 0.01 eV at 0, 0.01 eV at −1 and 0.02 eV at −2.", "At a charge of −1 the defect can capture a hole from the valence-band top, which frees 0.50 eV. The atoms then move, by 1.6 amu^½ Å in mass-weighted distance, and give 0.08 eV to phonons, so the emission peaks at 0.42 eV. They relax too little within the cell for the phonons' energy to be told from noise, but by a classical estimate the band is 0.15 eV wide at half its height at 300 K. As it came, that energy is 29 meV, for a Huang–Rhys factor of 2.7, which is only for information. The two states' parabolas cross 0.55 eV up, which is the classical barrier to capture without light. Any error in HSE06's gap passes into these energies. With so little relaxation the barrier can't be told from noise either. This hybrid's light, as it's calculated here, wasn't checked against measurement."], "on DD-RSH-CAM": ["Our DFT code then relaxed the perfect cell and eight of the defect's structures in DD-RSH-CAM, on the same lattice. The perfect cell's atoms hardly moved. The valence-band top and the gap of 0.86 eV are DD-RSH-CAM's by our DFT code for the crystal's own cell, whose atoms were relaxed likewise, but on a k-mesh and with its symmetry kept. That narrowed the gap by 0.03 eV. DD-RSH-CAM's share of exact exchange falls from 100% at short range to 8% at long range, which is the inverse of the crystal's electronic permittivity, and is half way between at 0.4 Å.", "At each structure's end our DFT code searched for a lower electronic state, with the net spin free. The atoms were held in that search, so it can miss a state that is lower only once they have moved. At a charge of +1 the state that counts is that search's, with one unpaired electron, and lies 0.26 eV below the state with three unpaired electrons from which the search began, which is part of its gain on relaxing.", "With r²SCAN, VASP also relaxed the states that are stable or nearly so in a larger supercell, of 96 atoms whose images lie 13.5 Å apart, and corrected them likewise. That changed their energies by +0.44 eV at +2, +0.39 eV at 0, +0.25 eV at −1 and +0.12 eV at −2. In that cell they and the perfect crystal were last relaxed with four k-points in place of one, which by itself changed their energies by up to 0.26 eV, except that a state with a trapped or a widely spread carrier kept one, and takes that change from a state without it. DD-RSH-CAM wasn't run in that cell, and its energies at those charges are given the same changes. A still larger cell might move a level by up to as much again, either way. Any other charge takes the change of the nearest one that was repeated, or of that one's earlier structure where the larger cell chose another.", "As the Fermi level rises through the gap, the defect's charge goes from +1 to 0, then −1, then −2. (+1/0) lies 0.20 eV above the valence-band top and 0.66 eV below the conduction-band bottom. (0/−1) lies 0.50 eV above the valence-band top and 0.36 eV below the conduction-band bottom. (−1/−2) lies 0.76 eV above the valence-band top and 0.11 eV below the conduction-band bottom.", "Counting from the valence-band top, the study from r²SCAN's energies, in HSE06's gap of 0.9 eV, has (0/−1) at 0.58 eV; (−1/−2) at 0.90 eV. That puts (0/−1) 0.34 eV and (−1/−2) 0.03 eV below HSE06's conduction-band bottom.", "At a charge of −2, it has 8 Si at 3.01 to 3.64 Å and 2 Ge at 3.22 to 3.26 Å, where Ge had 4 Si at 2.39 Å, and lies 1.1 Å off the site, and 2 Si atoms have moved 1.3 Å away from the defect's site. At a charge of −1, with one unpaired electron and 33% of the atoms' spin on two Si, it has 8 Si at 3.01 to 3.62 Å and 2 Ge at 3.25 to 3.29 Å, where Ge had 4 Si at 2.39 Å, and lies 1.1 Å off the site, and 2 Si atoms have moved 1.1 to 1.2 Å away from the defect's site. At a charge of 0, it has 8 Si at 2.96 to 3.60 Å and 2 Ge at 3.22 to 3.33 Å, where Ge had 4 Si at 2.39 Å, and lies 1.1 Å off the site, and 2 Si atoms have moved 0.9 to 1.2 Å away from the defect's site. At a charge of +1, with one unpaired electron and 45% of the atoms' spin on two Si, it has 9 Si at 2.91 to 3.51 Å, where Ge had 4 Si at 2.39 Å, and lies 1.1 Å off the site, and 2 Si atoms have moved 1.0 to 1.1 Å away from the defect's site.", "The defect's own relaxation in DD-RSH-CAM gained 0.01 eV at +2, 0.28 eV at +1, 0.02 eV at 0, 0.02 eV at −1 and 0.02 eV at −2.", "At a charge of −1 the defect can capture a hole from the valence-band top, which frees 0.50 eV. The atoms then move, by 1.6 amu^½ Å in mass-weighted distance, and give 0.06 eV to phonons, so the emission peaks at 0.44 eV. They relax too little within the cell for the phonons' energy to be told from noise, but by a classical estimate the band is 0.13 eV wide at half its height at 300 K. As it came, that energy is 29 meV, for a Huang–Rhys factor of 2.2, which is only for information. The two states' parabolas cross 0.77 eV up, which is the classical barrier to capture without light. Any error in DD-RSH-CAM's gap passes into these energies. With so little relaxation the barrier can't be told from noise either. This hybrid's light, as it's calculated here, wasn't checked against measurement."]}, "run_times": ["HSE06 single point, with a search for lower states, in our DFT code, 2 runs (48 atoms): 30 to 65 s each on 8 vCPUs (AMD EPYC).", "HSE06 relaxation, with a search for lower states, in our DFT code, 10 runs (48 atoms): 29 to 889 s each on 8 vCPUs (AMD EPYC, Intel Xeon).", "HSE06 band edges of the host in our DFT code (4 atoms): 4 s on 16 vCPUs (AMD EPYC).", "HSE06 relaxation of the host's own cell in our DFT code (4 atoms): 11 s on 8 vCPUs (Intel Xeon).", "HSE06 band edges of the host in our DFT code (4 atoms): 14 s on 8 vCPUs (Intel Xeon).", "DD-RSH-CAM single point, with a search for lower states, in our DFT code, 2 runs (48 atoms): 38 to 68 s each on 8 vCPUs (AMD EPYC, Intel Xeon).", "DD-RSH-CAM relaxation, with a search for lower states, in our DFT code, 9 runs (48 atoms): 33 to 1,313 s each on 8 vCPUs (AMD EPYC, Intel Xeon).", "DD-RSH-CAM band edges of the host in our DFT code (4 atoms): 4 s on 16 vCPUs (AMD EPYC).", "DD-RSH-CAM relaxation of the host's own cell in our DFT code (4 atoms): 11 s on 8 vCPUs (AMD EPYC).", "DD-RSH-CAM band edges of the host in our DFT code (4 atoms): 12 s on 8 vCPUs (Intel Xeon).", "HSE06 single point of a reference in our DFT code, 2 runs (1 to 2 atoms): 14 to 16 s each on 8 vCPUs (AMD EPYC, Intel Xeon).", "r²SCAN single point, with a search for lower states, in our DFT code, 4 runs (48 atoms): 21 to 73 s each on 8 vCPUs (AMD EPYC).", "r²SCAN single point of a reference in our DFT code, 2 runs (1 to 2 atoms): 4 to 6 s each on 8 vCPUs (AMD EPYC, Intel Xeon).", "G₀W₀ of the host in our DFT code (4 atoms): 14 s on 16 vCPUs (Intel Xeon).", "G₀W₀ of a doped supercell in our DFT code, 2 runs (48 atoms): 49 to 92 s each on 16 vCPUs (AMD EPYC, Intel Xeon)."]}